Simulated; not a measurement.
{"formula": "LaIrPdSb2", "space_group": "P4/nmm", "property": "electric field gradients and quadrupole couplings", "method": {"name": "r²SCAN", "program": "our DFT code", "known_error": "These runs use's own PAW data, which differ from the ground state's."}, "notes": ["The gradients are for atoms at rest. Vzz is the tensor's principal value of largest size. A coupling is the size of eQVzz/h, for the isotope's tabulated quadrupole moment Q (Stone, IAEA, INDC(NDS)-0833, 2021). A site's number counts its element's sites in the structure's order.", "Spin–orbit coupling is left out, which can move the gradients at and beside Ir and Sb. In our tests it moved some heavy elements' by next to nothing, and Bi's in Bi₂Se₃ by over half."], "caution": "Some of these results are doubtful; see the notes after them.", "structure": {"origin_choice": 2, "cell": {"a": 4.64, "c": 10.415}, "sites": [["La", "2c", 0.25, 0.25, 0.2478], ["Ir", "2c", 0.25, 0.25, 0.6159], ["Pd", "2a", 0.75, 0.25, 0], ["Sb", "2b", 0.75, 0.25, 0.5], ["Sb", "2c", 0.25, 0.25, 0.8657]], "relaxed_in": "r²SCAN", "starting_structure": "a guess, made by putting other elements into a known structure and scaling its cell"}, "values": {"sites": {"La": {"Vzz_1e21_V_per_m2": 1.8, "asymmetry": 0.0, "isotope": "139La", "quadrupole_coupling_size_MHz": 8.98, "highest_NQR_line_MHz": 1.92}, "Ir": {"Vzz_1e21_V_per_m2": -8.96, "asymmetry": 0.0, "Vzz_axis": "along c (towards a neighbouring Sb)", "isotope": "191Ir", "quadrupole_coupling_size_MHz": 177, "highest_NQR_line_MHz": 88.3}, "Pd": {"Vzz_1e21_V_per_m2": -1.89, "asymmetry": 0.0, "isotope": "105Pd", "quadrupole_coupling_size_MHz": 30.2, "highest_NQR_line_MHz": 9.05}, "Sb1": {"Vzz_1e21_V_per_m2": -9.94, "asymmetry": 0.0, "isotope": "121Sb", "quadrupole_coupling_size_MHz": 131, "highest_NQR_line_MHz": 39.2}, "Sb2": {"Vzz_1e21_V_per_m2": 0.82, "asymmetry": 0.0, "isotope": "121Sb", "quadrupole_coupling_size_MHz": 10.7, "highest_NQR_line_MHz": 3.21}}}, "ground_state": {"method": "r²SCAN", "program": "our DFT code", "energy_above_hull_meV_per_atom": 0, "magnetic_order": "none"}, "notes_on_the_results": {"notes": ["By Löwdin's projections in our DFT code, Ir's d orbitals hold 8.24 electrons, and dxy + dx²−y² − (dxz + dyz)/2 − dz² is −0.13, with z along the axis of Vzz. These counts move charge from anions to cations, so they compare only between sites with like neighbours, and to about 0.03 electron. A positive imbalance makes Vzz more positive, but uneven p orbitals, which aren't counted, often outweigh it.", "The gradient at Pd is what is left of large parts that cancel. In our repeats of gradients over 0.3 × 10²¹ V/m² that passed our other checks, our DFT code's and VASP's sizes differed by over a quarter at 3 of 36 sites of Pd.", "The gradient at Ir is less sure than the known error says.", "At La, Pd, Sb1 and Sb2, a coarser mesh of k-points may change the gradient by up to a quarter, or by 0.04 × 10²¹ V/m² where it is small."]}, "run_times": {"this_property": ["Our DFT code, r²SCAN single point with electric field gradients (10 atoms, 1,800 k-points): 71 s on 4 vCPUs (Intel Xeon).", "Our DFT code, r²SCAN single point with electric field gradients on a coarser k-mesh as a check (10 atoms, 784 k-points): 59 s on 4 vCPUs (Intel Xeon).", "Our DFT code, r²SCAN single point (10 atoms, 384 k-points): 26 s on 4 vCPUs (AMD EPYC).", "Together these used 10 vCPU-minutes."]}}